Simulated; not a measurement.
{"step": "Al(N(CH3)2)3* + CuCl* → Al(N(CH3)2)3Cl* + Cu*", "face": "θ-CuAl₂(001)", "about": "Part of a network of reactions for the thermal atomic layer deposition of CuAl2 on itself. The slab was cut from the crystal at rev-vdW-DF2's lattice (a = 6.044, c = 4.870 Å), and is 7.1 Å thick, with its lowest 55% of atoms held and Al outermost. In rev-vdW-DF2 it had the lowest surface energy of 29 endings of 9 low-index faces that aren't polar, each in its smallest cell, at chemical potentials midway between those of the film's equilibria with its two neighbouring solids. In rev-vdW-DF2's tests of this slab with Cl, CO and an adatom, a finer k-mesh than the energies' moved an energy of adsorption by up to 0.07 eV (5.8%), a wider cell (where the site was the same) by 0.02 eV (1.8%), and more held layers by 0.10 eV (8.0%), where the percentages are of those energies' mean size. The film is taken to be this form of the crystal, though it may grow in another, or be amorphous.", "method": "Plane-wave PAW DFT in our DFT code. rev-vdW-DF2 made the structures and vibrations, from starts that learned potentials proposed, and r²SCAN+rVV10, optB88-vdW and RPBE are single points on those structures. optB88-vdW is close kin to rev-vdW-DF2, so their agreement shows little, and RPBE has no dispersion, so it binds large fragments too weakly. A star marks what is adsorbed. Each fragment is alone in its cell on a clean face, where a film that grows is crowded and rough. Energies are electronic, with no zero-point energy unless they say so. The slab is Al80Cu30, with its lowest 60 atoms held, in a cell of 1.83 nm² by 27.5 Å, with a dipole correction. Its k-mesh is 2×2 shifted for structures and 3×3 for energies, which are extrapolated from a Gaussian smearing of 0.2 eV. Each energy had a search for lower electronic states. rev-vdW-DF2's also tested for a magnet, and the other methods have spin only where it found one. Wavenumbers are with the slab held still, so by the reduced mass the stretch of a bond to one of its atoms is too low, by up to about half where that atom is much the lighter. Reactants and products are each at their lowest found, and apart, from runs that aren't among those timed here. For a metal complex that any cycle doses, a whole silane, H2, O2, O3 and N2O, that is only among the forms in which it lands from the gas. Atoms count as bonded within 1.22 times the sum of their covalent radii plus 0.1 Å, and hollows of different stacking aren't told apart.", "search": "The learned potential PET-MAD began 18 scans and 40 guesses with the bonds half made, and refined the lowest, which it also tried at 24 other places. Another learned potential climbed from 32 copies of the lowest tops. DFT tried 2 of the lowest paths, and a lower one may exist. Moves between sites and conformers are taken to be faster than the step. One calculator jumped between all these structures, which is the likely cause of any warning on its trajectory's energy.", "known_errors": ["Against 15 barriers of small molecules on Ru, Rh, Ir and NiAl, derived from measurements (three are those of functionals that match molecular beams, one of them RPBE), the mean absolute error was 0.41 eV (46% of the mean size) in rev-vdW-DF2, 0.50 (55%) in r²SCAN+rVV10, 0.35 (39%) in optB88-vdW and 0.16 (18%) in RPBE. On average rev-vdW-DF2 put the 7 from the gas 0.56 eV (77%) too low, the 5 splittings on the surface 0.29 eV (31%) too low and the 3 recombinations 0.28 eV (22%) too high. In rev-vdW-DF2, 29 differences between them of over 0.2 eV (0.87 on average) were 58% off, and 86% had the right sign. So rev-vdW-DF2 missed our pass mark (0.2 eV and 25%, with differences under 50% off and 85% right in sign). RPBE met it. Trends between faces are barely tested. No measured case had a halogen, a precursor or a large ligand, or was on Mo or a silicide.", "In all 26 whole reactions that were checked against tabulated enthalpies (of metal halides, carbonyls and RuO₄), all four methods put the way from the gaseous precursor to the film too far uphill, by a mean 1.6 to 1.9 eV a molecule (47% to 57% of the mean size). Their spread doesn't show this error, and how it's shared among the steps is unknown.", "A random 162 steps were searched again on PET-MAD alone, about three times as hard and from another seed. In rev-vdW-DF2 its top was over 0.1 eV lower (about 14% of a typical barrier) in 24, and that much higher in 11. Only 10 of the lower ones were converged saddles that lead to the products, and those were at most 0.5 eV lower.", "As a test of the program alone, VASP made r²SCAN+rVV10 single points on the same structures for 1099 steps of smaller fragments without spin. Its barriers differed from our DFT code's by a mean 0.004 eV (0.6% of their mean size), and by at most 0.03."], "outcome": "The top is a saddle that was converged on DFT's forces, with a negative curvature along its mode. DFT relaxations from its two sides gave the structures before and after it. Those could stop at 0.05 eV/Å, so either may be a shelf and no true minimum.", "top_above_the_reactants_eV": {"rev-vdW-DF2": 0.8, "r²SCAN+rVV10": 0.77, "optB88-vdW": 0.77, "RPBE": 0.99, "range": "0.22 eV, 26% of their mean size (0.03 eV without RPBE)"}, "reaction_energy_eV": {"rev-vdW-DF2": -0.33, "r²SCAN+rVV10": -0.47, "optB88-vdW": -0.38, "RPBE": 0.13, "range": "0.60 eV, 183% of their mean size (0.14 eV without RPBE)", "signs": "differ, but only by RPBE's"}, "rates": {"about": "By transition-state theory, at kT/h over the highest in free energy of the top and the two sides, with no tunnelling, diffusion or count of equivalent paths. Where two fragments meet, a constant is per site, and is to be multiplied by both coverages. The adsorbate's atoms vibrate harmonically on a rigid slab, with imaginary modes and those under 50 cm⁻¹ raised to that, which understates the entropy of what is loosely bound.", "°C": [200, 300, 400], "forward": {"rev-vdW-DF2_zero_point_change_to_the_top_eV": 0.01, "rev-vdW-DF2_prefactor_over_the_top_at_300_°C_per_s": "6.5e+11", "log10_rate_constant_per_s": {"rev-vdW-DF2": [3.1, 4.6, 5.7], "r²SCAN+rVV10": [3.4, 4.9, 5.9], "optB88-vdW": [3.5, 5.0, 6.0], "RPBE": [1.2, 3.0, 4.3], "range": [2.3, 2.0, 1.7], "range_without_RPBE": [0.4, 0.4, 0.3]}}, "backward": {"rev-vdW-DF2_zero_point_change_to_the_top_eV": -0.07, "rev-vdW-DF2_prefactor_over_the_top_at_300_°C_per_s": "2.8e+13", "log10_rate_constant_per_s": {"rev-vdW-DF2": [2.0, 4.1, 5.5], "r²SCAN+rVV10": [0.9, 3.1, 4.7], "optB88-vdW": [1.9, 4.0, 5.4], "RPBE": [5.0, 6.6, 7.6], "range": [4.1, 3.5, 2.9], "range_without_RPBE": [1.1, 1.0, 0.8]}}}, "in_rev-vdW-DF2": {"apart": {"Al(N(CH3)2)3*": "Al to 3 Al; N to 1 Al (×2)", "CuCl*": "Cu to 4 Al and 1 Cu; Cl to 1 Al", "Al(N(CH3)2)3Cl*": "Al to 2 Al; N to 1 Al (×3)", "Cu*": "Cu to 4 Al and 2 Cu"}, "along_the_path": {"before": {"eV_against_the_top_on_the_structures_mesh": -0.24, "parting_Cu29–Cl30_Å": 2.43, "forming_Al1–Cl30_Å": 3.72, "bonded": "Al to 3 Al; N to 1 Al (×2); Cu to 4 Al and 2 Cu; Cl to 1 Al"}, "top": {"eV_against_the_top_on_the_structures_mesh": 0.0, "parting_Cu29–Cl30_Å": 3.49, "forming_Al1–Cl30_Å": 2.43, "bonded": "Al to 1 Al; N to 1 Al (×2); Cu to 4 Al and 2 Cu; Cl to 1 Al"}, "after": {"eV_against_the_top_on_the_structures_mesh": -0.58, "parting_Cu29–Cl30_Å": 4.58, "forming_Al1–Cl30_Å": 2.21, "bonded": "N to 1 Al (×2); Cu to 4 Al and 2 Cu; Cl to 1 Al"}}, "at_the_top": {"bonds_to_the_slab_Å": {"Al1–Al(s)": [2.94], "N6–Al(s)": [2.02], "N24–Al(s)": [2.06], "Cu29–Al(s)": [2.37, 2.37, 2.42, 2.53], "Cu29–Cu(s)": [2.45, 2.52], "Cl30–Al(s)": [2.4]}, "own_bonds_Å": {"Al1–N6": 2.0, "C2–N6": 1.49, "N6–C7": 1.49, "Al1–N15": 1.83, "C11–N15": 1.45, "N15–C16": 1.45, "Al1–N24": 1.95, "C20–N24": 1.48, "N24–C25": 1.49, "Al1–Cl30": 2.43}, "bader_charge_e": "not given, as its basins were doubtful", "work_function_eV": {"clean": 4.06, "with_it": 3.71}, "d_band_centre_of_the_bonded_atoms_when_clean_eV": -3.82, "largest_move_of_a_slab_atom_Å": 1.26, "wavenumbers_cm-1": "37i 42 56 72 74 92 111 121 133 141 166 170 174 186 195 205 205 216 226 230 237 239 248 262 270 294 318 325 350 376 397 449 490 514 539 611 863 882 970 991 1008 1058 1060 1068 1072 1078 1084 1121 1128 1130 1152 1188 1196 1252 1366 1376 1395 1396 1405 1409 1416 1418 1423 1425 1428 1433 1436 1445 1450 1453 1459 1471 2815 2835 2845 2862 2873 2886 2891 2911 2943 2948 2957 2965 2978 2982 2990 3016 3041 3054", "structure_Å": "Al1 0.00 0.00 2.86; C2 2.81 -0.83 3.29; H3 3.54 -1.65 3.17; H4 2.51 -0.77 4.35; H5 3.32 0.10 3.00; N6 1.62 -1.09 2.43; C7 1.20 -2.48 2.78; H8 0.26 -2.74 2.26; H9 1.04 -2.55 3.87; H10 1.97 -3.21 2.48; C11 -1.16 -1.35 5.11; H12 -2.06 -0.89 5.58; H13 -0.70 -2.01 5.88; H14 -1.52 -2.00 4.30; N15 -0.21 -0.36 4.64; C16 0.26 0.46 5.73; H17 1.02 1.18 5.40; H18 -0.56 1.04 6.21; H19 0.73 -0.15 6.53; C20 1.77 2.28 2.81; H21 1.93 2.17 3.89; H22 1.90 3.35 2.57; H23 2.54 1.72 2.26; N24 0.41 1.85 2.41; C25 -0.54 2.83 3.00; H26 -0.25 3.85 2.71; H27 -0.53 2.76 4.10; H28 -1.57 2.65 2.66; Cu29 -4.90 -0.51 0.23; Cl30 -2.40 0.20 2.57; Al(s) 0.22 1.57 0.38; Al(s) 2.04 -0.94 0.46; Al(s) -4.83 -0.06 -2.26; Cu(s) -2.98 -1.46 -0.95; Cu(s) -7.13 -0.17 -0.90; Al(s) -5.58 1.75 0.05; Al(s) -2.87 0.80 0.29; Al(s) -6.29 -2.42 0.09"}}, "notes": ["Whatever has over nine atoms other than H is in a wider cell than the rest. Each energy is taken against its own cell's clean slab."], "doubts": ["Some of these results are doubtful; see the notes after them."], "notes_on_the_results": {"doubts": ["Cu* moves distant atoms of the slab by up to 0.63 Å, so its energy may include a change of the face itself.", "The top moves an atom of the slab by 1.26 Å, so it doesn't simply lie on the face as that was cut."]}, "run_times": ["a search for a fragment's poses with the learned potential PET-MAD (138 atoms): 2,027 s on 16 vCPUs (AMD EPYC).", "a search for a step's saddles with the learned potential PET-MAD (140 atoms): 3,192 s on 16 vCPUs (AMD EPYC).", "rev-vdW-DF2 search for a saddle and its ends in our DFT code, with the learned potential PET-MAD choosing the steps (140 atoms): 2,890 s on 16 vCPUs (Intel Xeon).", "rev-vdW-DF2 relaxation of a slab in our DFT code (110 atoms): 31 s on 16 vCPUs (AMD EPYC).", "rev-vdW-DF2 single point on a slab in our DFT code, with a search for lower electronic states, 3 runs (110 to 140 atoms): 26 to 414 s each on 16 vCPUs (AMD EPYC, Intel Xeon).", "r²SCAN+rVV10 single point on a slab in our DFT code, with a search for lower electronic states, 2 runs (110 to 140 atoms): 165 to 242 s each on 16 vCPUs (AMD EPYC).", "optB88-vdW single point on a slab in our DFT code, with a search for lower electronic states, 2 runs (110 to 140 atoms): 61 to 89 s each on 16 vCPUs (AMD EPYC).", "RPBE single point on a slab in our DFT code, with a search for lower electronic states, 2 runs (110 to 140 atoms): 47 to 110 s each on 16 vCPUs (AMD EPYC, Intel Xeon).", "searches for saddles and their ends with a learned potential, and not DFT (140 atoms): 28 s on one shared H100.", "rev-vdW-DF2 force constants of an adsorbate by finite differences in our DFT code, 5 runs (140 atoms): 801 to 3,719 s each on 16 vCPUs (AMD EPYC, Intel Xeon)."]}